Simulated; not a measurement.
{"defect": "S in place of C", "passivant": "H", "place": "3.8 Å into the 4H-SiC from interface 1, the Si face, (0001), of 4H-SiC under SiO₂", "stack": "SiO₂ on the polar faces of 4H-SiC", "series": ["H beside an impurity on one C site of 4H-SiC (at C125) in a stack of SiO₂ on the polar faces of 4H-SiC, by the impurity"], "model": "The clean cell has 282 atoms and is 11.1 × 11.1 Å in the plane. It repeats 15 Å of 4H-SiC and 11 Å of amorphous SiO₂, with no vacuum. In the plane the 4H-SiC has r²SCAN's lattice constant (a = 3.078 Å). The film is one small, fully bonded network of about 2.2 g/cm³, which stands in for the glass. Interface 1 has 11 Si–O bonds to the film, with one C adatom on three Si. Interface 2 has eight C–Si and three C–O bonds to the film. The cell is one of 48 networks that were annealed by switching bonds under a model of springs, with eight H atoms on chosen sorts of site. The learned potential PET-MAD relaxed the lowest, and r²SCAN chose among eight for a low energy, a clean gap, a small field in the channel and a usual density. The cell was aged until 47 anneals and pushes with PET-MAD proposed nothing that r²SCAN put 0.01 eV lower. r²SCAN then relaxed its atoms and its period. A real interface has many local structures, and this is only one.", "method": "Plane-wave PAW DFT in our DFT code, with waves that fade out about a cutoff of 510 eV and end at 561, the one k-point (¼, ¼, ¼) and 0.01 eV of Gaussian smearing. The meta-GGA r²SCAN and the screened hybrid HSE06 each relaxed all the atoms, at a fixed lattice. The learned potential PET-MAD, which knows no charge, relaxed 50 starts of the bare defect and 78 with the passivant, and proposed their forms. Rough neutral single points, and then the relaxed states' orbitals, suggested which charges could be stable with the Fermi level between about -0.3 and 3.4 eV on HSE06's scale below. No charge past ±4 was tried, nor past ±2 in a cell that differs from the clean one only by an O atom or an added H. r²SCAN relaxed the likeliest forms, and any that were built by rule, with the charge +2, +1 or 0 when bare and +3, +2, +1, 0 or −1 with the passivant. In each charge that the bare defect or the passivated one held, it also relaxed any new form among the lowest two that another learned potential found from those forms and 32 or more distortions. For the bare and the passivated defect that search had two rounds, whose starts and forms are counted together, repeats included. The second had more and other distortions, and handed up to twice as many forms to r²SCAN. HSE06 relaxed the lowest of them, and further starts. Each charge's lowest state was then solved again with a free spin and a search for lower electronic states. A charge counts only if it stays at the defect, and its periodic images are removed by this study's own solution of Komsa and Pasquarello's model for layered dielectrics. The single points are only of the charges that HSE06 holds. So small a cell can't show a shallow level. A layer's band edges are calculated apart, in the same functional on a k-mesh, and lined up by the potential at its inner atoms. They are the bulk material's, and lack a thin layer's confinement, though a monolayer's are those of the lone sheet. A crystal's have r²SCAN's shift from spin–orbit coupling, which nothing else has, and a glass's lie in the tails of its bands. No energy has vibrations or temperature.", "known_errors": "Against 10 measured activation energies of H₂'s reaction with dangling bonds and of the H's loss, with zero-point terms, HSE06 was 0.35 eV off on average (16% of their size). That missed our marks, but beat predicting no change between like cases. The others' mean misses were: HISS 0.36 eV (17%), r²SCAN 0.39 eV (18%). At the Si and Ge of a channel, its barriers counted from H₂ in the gas were on average 0.33 eV too low (21%), and its energies to free an H atom 0.48 eV too high (18%). Some of the measured barriers count from H₂ dissolved in the oxide, which could move that first error by 0.1 eV (6%) either way. Those are all in Si, SiGe, SiC or SiO₂, and no other material's, passivant's or step's energy was checked. r²SCAN's anharmonic X–H stretches were on average 2.6% from 12 measured ones, some of them on free surfaces. That failed our check, as it did no better between like cases than predicting no change. Against 10 measured levels of dangling bonds at Si and SiC under SiO₂, HSE06 was 0.58 eV off on average (28% of the gap). That failed our check, as it did no better between like cases than predicting no change. On Si its +1/0 levels were on average 0.31 eV too low (28%), and its 0/−1 levels 0.13 eV too high (12%). On SiC those of a C adatom over a second-layer C, which may not be the measured centre, were 2.01 eV too high (62%). On the hollow site, which was tried afterwards, its +1/0 level was 0.43 eV too low (13%), and its 0/−1 level 0.92 eV too high (28%). Against 46 measured levels of main-group defects in bulk crystals, placed in the middle of such stacks' channels, HSE06 gave a value for 43, and was 0.13 eV off on average (7% of the gap). That missed our marks, but beat predicting no change between like cases. Against 24 measured levels of transition metals placed likewise, HSE06 was 0.18 eV off on average (13% of the gap). That passed our check. Against 9 measured levels in insulators, which are less surely assigned, HSE06 gave a value for 7, and was 0.54 eV off on average (8% of the insulator's calculated gap), mostly too low. That missed our marks, but beat predicting no change between like cases. Against 36 measured valence offsets at insulators, HSE06 was 0.73 eV off on average (36% of their size), mostly too low. That missed our marks, but beat predicting no change between like cases. HSE06's isotropic hyperfine couplings were a median of 22% from 9 measured ones. That missed our marks, but beat predicting no change between like cases. This stack's HSE06 barrier for holes from 4H-SiC into amorphous SiO₂, at its (0001) face, is 0.64 eV (23%) under the median of 4 laboratories' measurements, which span 1.1 eV. This stack's HSE06 barrier for electrons from the valence edge of 4H-SiC into amorphous SiO₂, at its (0001) face, is 0.72 eV (12%) under one laboratory's measurement. A 4×4 k-mesh moved r²SCAN's formation energies of seven defects by up to 0.03 eV (about 1%) in a stack on Si that is 12 Å wide, and a Si vacancy's by 0.18 eV (about 5%) in one of 11 Å. The search for forms had one round unless the method says two, and it can miss a lower one, above all in a glass. After one round, a harder search put some charge over 0.1 eV lower in r²SCAN in 18 of 70 random defects, by 0.55 eV on average (19% of those formation energies) and up to 1.3. After two, a third round did so in 8 of 50 others, by 0.47 eV on average (23% of those formation energies) and up to 1.0. A state with fewer than two unpaired electrons had our DFT code's light search for lower electronic states, and its standard one lowered none of 180 such states. In 139 defects, VASP's r²SCAN levels on the same structures differed by 0.02 eV on average (0.8% of the first layer's HSE06 gap). In 73 cases drawn at random, a wider search from another seed found a passivated form over 0.1 eV lower in r²SCAN for 21, by up to 3.44 eV (74% of its binding energy). In 69 cases, VASP's r²SCAN binding energy on the same structures differed by 0.03 eV on average (0.5%).", "notes": ["In HSE06's charge +2 the passivant is beyond a covalent bond's length from every atom of the stack.", "The lone interstitial: In HSE06's charge +1 it brings the new bonds Si87–H283 and C102–H283. In HSE06's charge −1 it brings the new bonds Si76–H283, Si81–H283, Si87–H283 and Si116–H283."], "conventions": "Edges, levels and orbitals count from each functional's own valence edge of 4H-SiC, where that layer comes nearest to the bare defect, though a lone interstitial inside that layer counts from the edge at its own place. A built-in field makes that edge vary with depth, which moves any energy that changes the charge. A binding energy is what it takes to remove the passivant, and a reaction energy is negative where passivation gives energy off. An energy at an edge or at mid-gap has the Fermi level there in 4H-SiC, and each defect in its lowest held charge. Atoms keep their numbers in the clean stack, added ones follow those, and z runs across the layers. Each near atom is at its periodic image nearest the defect, so a bond may cross the cell's edge. An IAO charge is an atom's charge in our DFT code's intrinsic atomic orbitals.", "band_edges_eV": {"HSE06": {"4H-SiC": {"valence": 0.0, "conduction": 3.13}, "amorphous SiO₂": {"valence": -2.12, "conduction": 5.35}}, "HISS": {"4H-SiC": {"valence": 0.0, "conduction": 3.67}, "amorphous SiO₂": {"valence": -2.5, "conduction": 6.04}}, "TASK": {"4H-SiC": {"valence": 0.0, "conduction": 2.96}, "amorphous SiO₂": {"valence": -1.96, "conduction": 6.54}}, "r²SCAN": {"4H-SiC": {"valence": 0.0, "conduction": 2.6}, "amorphous SiO₂": {"valence": -1.71, "conduction": 4.65}}, "G₀W₀ from HSE06, in the bulk crystal, on HSE06's scale, with no like correction to the defect's levels": {"known_error": "G₀W₀'s edges aren't shown to be better than the hybrids'. It has no vertex terms or vibrations, its gap of Si is 1.41 eV, or 26% over the 1.12 measured at room temperature, and a start from r²SCAN made seven crystals' gaps 6 to 15% narrower.", "4H-SiC": {"valence": -0.68, "conduction": 3.01}}}, "binding_energy_eV": {"against a free H atom": {"with both in charge +2": {"HSE06": -0.61, "HISS": -0.78, "r²SCAN": -0.51}, "with both in charge +1": {"HSE06": 1.54, "HISS": 1.5, "r²SCAN": 1.52}, "with both in charge 0": {"HSE06": 1.4, "HISS": 1.37, "r²SCAN": 1.48}, "at mid-gap": {"HSE06": 0.73, "HISS": 0.59, "r²SCAN": 0.91}, "at the conduction edge": {"HSE06": 1.53, "HISS": 1.58, "r²SCAN": 1.48}}, "against interstitial H, as found at one place 7.0 Å into the 4H-SiC": {"at mid-gap, where HSE06 gives that the charge +1": {"HSE06": 0.63, "r²SCAN": 0.87}, "at the conduction edge, where HSE06 gives that the charge −1": {"HSE06": 0.31, "r²SCAN": 0.32}}}, "reaction_energy_at_mid-gap_eV": {"exchanging atoms with H₂ molecules": {"HSE06": 1.53, "HISS": 1.67, "r²SCAN": 1.42}}, "effect on the gap of 4H-SiC": {"bare, it has a deep level in the gap; with the passivant, it has a deep level in the gap": ["HSE06", "HISS", "TASK", "r²SCAN"]}, "lowest_held_charges_as_the_Fermi_level_rises_through_that_gap": {"bare": {"HSE06": ["+2", "+1", "0"], "HISS": ["+2", "+1", "0"], "TASK": ["+2", "+1", "0"], "r²SCAN": ["+2", "+1", "0"]}, "passivated": {"HSE06": ["+3", "+1", "0", "−1"], "HISS": ["+3", "+1", "0", "−1"], "TASK": ["+3", "+1", "0", "−1"], "r²SCAN": ["+3", "+1", "0"]}}, "charge_transition_levels_eV": {"bare": {"+2/+1": {"HSE06": 2.38, "HISS": 2.75, "TASK": 2.18, "r²SCAN": 1.91}, "+1/0": {"HSE06": 2.64, "HISS": 3.06, "TASK": 2.33, "r²SCAN": 2.25}}, "passivated": {"+3/+2, which are never the lowest together in HSE06": {"HSE06": 1.61, "HISS": 2.0, "TASK": 1.48, "r²SCAN": 1.23}, "+3/+1": {"HSE06": 0.92, "HISS": 1.23, "TASK": 0.63, "r²SCAN": 0.56}, "+2/+1, which are never the lowest together in HSE06": {"HSE06": 0.22, "HISS": 0.46, "TASK": -0.22, "r²SCAN": -0.12}, "+1/0": {"HSE06": 2.78, "HISS": 3.19, "TASK": 2.56, "r²SCAN": 2.29}, "0/−1": {"HSE06": 3.01, "HISS": 3.46, "TASK": 2.7, "r²SCAN": 2.61}}}, "agreement_of_the_functionals": {"spread_of_the_binding_energy_at_mid-gap": "0.32 eV, or 44% of HSE06's binding energy", "all_give_the_reaction_with_the_elements_one_sign": true}, "bare_at_mid-gap_in_HSE06": [{"charge": "+2", "net_spin_moment_mu_B": 0, "atoms": [{"atom": "S283", "bonds_angstrom": {"Si147": 2.195, "Si139": 2.199, "Si142": 2.201, "Si110": 2.25}, "bond_angles_degrees": [108.5, 108.9, 109.1, 109.6, 109.9, 110.9], "iao_charge": -0.07}], "new_bonds_angstrom": {"Si110–S283": 2.25, "Si139–S283": 2.2, "Si142–S283": 2.2, "Si147–S283": 2.19}, "largest_move_of_a_host_atom_angstrom": {"within 5 Å": 0.32, "beyond": 0.09}, "included_correction_for_periodic_images_eV": 0.29}], "passivated_in_HSE06": [{"charge": "+3", "net_spin_moment_mu_B": 0, "atoms": [{"atom": "S283", "bonds_angstrom": {"Si147": 2.198, "Si139": 2.208, "Si142": 2.213, "Si110": 2.265}, "bond_angles_degrees": [105.7, 108.3, 108.4, 109.8, 110.2, 114.5], "iao_charge": -0.07}, {"atom": "H284", "bonds_angstrom": {"C122": 1.104, "Si107": 1.737}, "bond_angles_degrees": [129.0], "iao_charge": 0.14}, {"atom": "Si107", "bonds_angstrom": {"H284": 1.737, "C91": 1.799, "C92": 1.81, "C94": 1.829}, "bond_angles_degrees": [85.4, 89.4, 115.1, 118.5, 119.4, 119.9], "iao_charge": 1.15, "iao_charge_in_the_clean_stack": 1.05}, {"atom": "C122", "bonds_angstrom": {"H284": 1.104, "Si139": 1.849, "Si137": 1.895, "Si136": 1.899}, "bond_angles_degrees": [90.0, 94.9, 106.9, 113.7, 117.3, 129.6], "iao_charge": -0.92, "iao_charge_in_the_clean_stack": -1.06}], "new_bonds_angstrom": {"Si107–H284": 1.74, "Si110–S283": 2.26, "C122–H284": 1.1, "Si139–S283": 2.21, "Si142–S283": 2.21, "Si147–S283": 2.2}, "broken_bonds_angstrom": {"Si107–C122": 2.58}, "largest_move_of_a_host_atom_angstrom": {"within 5 Å": 0.42, "beyond": 0.18}, "localised_orbitals": [{"eV": 2.09, "spin": "both", "filling": 0.0, "share_on_the_near_atoms": 0.52, "largest_shares": {"Si107": 0.2, "H284": 0.05, "Si110": 0.04, "C122": 0.04}}], "included_correction_for_periodic_images_eV": 0.66}, {"charge": "+2", "net_spin_moment_mu_B": 1, "atoms": [{"atom": "S283", "bonds_angstrom": {"Si139": 2.191, "Si147": 2.202, "Si142": 2.208, "Si110": 2.252}, "bond_angles_degrees": [108.1, 108.6, 109.1, 109.8, 110.6, 110.7], "iao_charge": -0.05}, {"atom": "H284", "bonds_angstrom": {}, "iao_charge": -0.01}], "new_bonds_angstrom": {"Si110–S283": 2.25, "Si139–S283": 2.19, "Si142–S283": 2.21, "Si147–S283": 2.2}, "largest_move_of_a_host_atom_angstrom": {"within 5 Å": 0.33, "beyond": 0.1}, "hirshfeld_spins": {"H284": 0.28, "Si111": 0.06, "Si117": 0.05, "S283": 0.05}, "hyperfine_couplings_MHz": [{"atom": "H284", "isotope": "H-1", "isotropic": 1049.1, "principal_values": [1047.4, 1048.9, 1050.9]}, {"atom": "Si117", "isotope": "Si-29", "isotropic": -28.6, "principal_values": [-29.2, -29.1, -27.6]}, {"atom": "C104", "isotope": "C-13", "isotropic": 16.8, "principal_values": [11.4, 11.7, 27.4]}, {"atom": "Si111", "isotope": "Si-29", "isotropic": -25.5, "principal_values": [-26.1, -26.0, -24.5]}], "localised_orbitals": [{"eV": 0.73, "spin": "down", "filling": 0.0, "largest_shares": {"H284": 0.36}}], "included_correction_for_periodic_images_eV": 0.27}, {"charge": "+1", "net_spin_moment_mu_B": 0, "atoms": [{"atom": "S283", "bonds_angstrom": {"Si139": 2.16, "Si147": 2.192, "Si142": 2.199, "Si110": 2.222}, "bond_angles_degrees": [104.7, 105.4, 110.2, 110.5, 111.0, 114.8], "iao_charge": -0.02}, {"atom": "H284", "bonds_angstrom": {"Si110": 1.731}, "iao_charge": -0.33}], "new_bonds_angstrom": {"Si110–S283": 2.22, "Si110–H284": 1.73, "Si139–S283": 2.16, "Si142–S283": 2.2, "Si147–S283": 2.19}, "largest_move_of_a_host_atom_angstrom": {"within 5 Å": 0.32, "beyond": 0.09}, "localised_orbitals": [{"eV": -0.17, "spin": "both", "filling": 1.0, "share_on_the_near_atoms": 0.66, "largest_shares": {"H284": 0.28, "C97": 0.07, "C102": 0.07, "S283": 0.04}}], "included_correction_for_periodic_images_eV": 0.04, "near_atoms_angstrom": {"S283": [-0.59, 0.56, 0.65], "H284": [0.63, -0.59], "Si110": [-0.45, 0.43, -1.56], "Si142": [1.43, 1.14, 1.31], "Si147": [-1.06, -1.47, 1.33], "C132": [0.29, -2.47, 0.59], "C126": [2.48, -0.19, 0.59], "C102": [-1.04, -1.24, -2.07], "C97": [1.19, 1.07, -2.1], "Si111": [2.37, -0.21, -1.34], "Si117": [0.3, -2.36, -1.34], "Si149": [2.01, -1.93, 1.19], "Si139": [-2.04, 1.98, 1.39], "C129": [1.56, 2.75, 0.42], "C94": [-1.8, 1.73, -1.99], "C131": [-2.71, -1.7, 0.54], "C104": [2.01, -1.94, -2.0], "C122": [-3.56, 1.3, 0.58], "C127": [-1.42, 3.52, 0.58]}}, {"charge": "0", "net_spin_moment_mu_B": 1, "atoms": [{"atom": "S283", "bonds_angstrom": {"Si147": 2.185, "Si142": 2.19, "Si110": 2.221, "Si139": 2.304}, "bond_angles_degrees": [102.5, 103.2, 108.8, 112.2, 112.8, 116.5], "iao_charge": -0.1}, {"atom": "H284", "bonds_angstrom": {"Si110": 1.714}, "iao_charge": -0.32}], "new_bonds_angstrom": {"Si110–S283": 2.22, "Si110–H284": 1.71, "Si139–S283": 2.3, "Si142–S283": 2.19, "Si147–S283": 2.18}, "largest_move_of_a_host_atom_angstrom": {"within 5 Å": 0.54, "beyond": 0.1}, "hirshfeld_spins": {"Si139": 0.23, "Si168": 0.08, "Si137": 0.07, "Si140": 0.07}, "hyperfine_couplings_MHz": [{"atom": "Si139", "isotope": "Si-29", "isotropic": -82.8, "principal_values": [-155.9, -46.4, -46.0]}, {"atom": "S283", "isotope": "S-33", "isotropic": 43.8, "principal_values": [41.8, 42.0, 47.7]}, {"atom": "C122", "isotope": "C-13", "isotropic": 38.2, "principal_values": [35.0, 35.3, 44.3]}, {"atom": "Si168", "isotope": "Si-29", "isotropic": -31.5, "principal_values": [-37.5, -28.5, -28.4]}], "localised_orbitals": [{"eV": 0.15, "spin": "up", "filling": 1.0, "share_on_the_near_atoms": 0.7, "largest_shares": {"H284": 0.28, "C97": 0.07, "C102": 0.07, "S283": 0.04}}, {"eV": 0.17, "spin": "down", "filling": 1.0, "share_on_the_near_atoms": 0.71, "largest_shares": {"H284": 0.28, "C97": 0.07, "C102": 0.07, "S283": 0.05}}, {"eV": 2.21, "spin": "up", "filling": 1.0, "share_on_the_near_atoms": 0.39, "largest_shares": {"Si139": 0.23, "Si168": 0.06, "Si137": 0.06, "Si140": 0.05}}], "included_correction_for_periodic_images_eV": -0.01}, {"charge": "−1", "net_spin_moment_mu_B": 0, "atoms": [{"atom": "S283", "bonds_angstrom": {"Si147": 2.172, "Si142": 2.176, "Si110": 2.204, "Si139": 2.472}, "bond_angles_degrees": [102.1, 102.8, 108.3, 112.7, 113.1, 116.7], "iao_charge": -0.14}, {"atom": "H284", "bonds_angstrom": {"Si110": 1.742}, "iao_charge": -0.31}], "new_bonds_angstrom": {"Si110–S283": 2.2, "Si110–H284": 1.74, "Si139–S283": 2.47, "Si142–S283": 2.18, "Si147–S283": 2.17}, "largest_move_of_a_host_atom_angstrom": {"beyond": 0.11}, "localised_orbitals": [{"eV": 0.5, "spin": "both", "filling": 1.0, "share_on_the_near_atoms": 0.68, "largest_shares": {"H284": 0.28, "C97": 0.06, "C102": 0.06, "S283": 0.05}}, {"eV": 2.44, "spin": "both", "filling": 1.0, "share_on_the_near_atoms": 0.37, "largest_shares": {"Si139": 0.23, "Si168": 0.07, "Si137": 0.06, "Si140": 0.06}}], "included_correction_for_periodic_images_eV": 0.08}], "hydrogen's_vibrations_in_r²SCAN": {"charge": "+1", "stretches_with_only_that_bond's_atoms_moving_per_cm": [{"bond": "Si110–H284", "length_angstrom": 1.729, "with_H": {"harmonic": 1375, "anharmonic_fundamental": 1392}, "with_D": {"harmonic": 990, "anharmonic_fundamental": 999}}], "harmonic_modes_of_its_H_with_all_other_atoms_held_per_cm": [1254, 1290, 1400], "their_zero_point_energy_eV": {"H": 0.245, "D": 0.173}}, "higher_forms_with_the_passivant": {"charge +3": {"r²SCAN": [{"eV_higher": 0.18, "net_spin_moment_mu_B": 0, "new_bonds_angstrom": {"Si110–S283": 2.27, "Si116–H284": 1.69, "C131–H284": 1.11, "Si139–S283": 2.2, "Si142–S283": 2.21, "Si147–S283": 2.2}, "broken_bonds_angstrom": {"Si116–C131": 2.48}}, {"eV_higher": 0.44, "net_spin_moment_mu_B": 0, "new_bonds_angstrom": {"C102–H284": 1.11, "Si110–S283": 2.27, "Si116–H284": 1.71, "Si139–S283": 2.2, "Si142–S283": 2.21, "Si147–S283": 2.21}}]}, "charge +2": {"HSE06": [{"eV_higher": 0.08, "net_spin_moment_mu_B": 1, "new_bonds_angstrom": {"Si110–S283": 2.27, "C122–H284": 1.09, "Si139–S283": 2.21, "Si142–S283": 2.21, "Si147–S283": 2.19}, "broken_bonds_angstrom": {"Si107–C122": 2.9}}], "r²SCAN": [{"eV_higher": 0.19, "net_spin_moment_mu_B": 1, "new_bonds_angstrom": {"Si110–S283": 2.27, "Si116–H284": 1.81, "C131–H284": 1.09, "Si139–S283": 2.2, "Si142–S283": 2.2, "Si147–S283": 2.2}, "broken_bonds_angstrom": {"Si116–C131": 2.86}}, {"eV_higher": 0.26, "net_spin_moment_mu_B": 1, "new_bonds_angstrom": {"Si110–S283": 2.26, "C131–H284": 1.08, "Si136–H284": 1.77, "Si139–S283": 2.2, "Si142–S283": 2.2, "Si147–S283": 2.19}, "broken_bonds_angstrom": {"C131–Si136": 2.85}}, {"eV_higher": 0.88, "net_spin_moment_mu_B": 1, "new_bonds_angstrom": {"Si110–S283": 2.28, "Si139–S283": 2.17, "Si142–S283": 2.18, "Si147–S283": 2.21, "Si147–H284": 1.67}}]}, "charge +1": {"r²SCAN": [{"eV_higher": 0.05, "net_spin_moment_mu_B": 0, "new_bonds_angstrom": {"Si110–S283": 2.22, "Si110–H284": 1.72, "Si139–S283": 2.2, "Si142–S283": 2.16, "Si147–S283": 2.19}}, {"eV_higher": 0.13, "net_spin_moment_mu_B": 0, "new_bonds_angstrom": {"Si110–S283": 2.23, "Si110–H284": 1.68, "Si139–S283": 2.2, "Si142–S283": 2.2, "Si147–S283": 2.16}}, {"eV_higher": 1.18, "net_spin_moment_mu_B": 0, "new_bonds_angstrom": {"Si110–S283": 2.22, "C122–H284": 1.1, "Si137–Si139": 2.41, "Si142–S283": 2.12, "Si147–S283": 2.18}, "broken_bonds_angstrom": {"C122–Si137": 2.65}}, {"eV_higher": 1.95, "net_spin_moment_mu_B": 0, "new_bonds_angstrom": {"Si110–S283": 2.28, "C122–H284": 1.09, "Si139–S283": 2.21, "Si142–S283": 2.2, "Si147–S283": 2.18}, "broken_bonds_angstrom": {"Si107–C122": 3.01}}]}, "charge 0": {"r²SCAN": [{"eV_higher": 0.04, "net_spin_moment_mu_B": 1, "new_bonds_angstrom": {"Si110–S283": 2.2, "Si110–H284": 1.72, "Si139–S283": 2.38, "Si142–S283": 2.15, "Si147–S283": 2.18}}]}, "charge −1": {"r²SCAN": [{"eV_higher": 0.23, "net_spin_moment_mu_B": 0, "new_bonds_angstrom": {"Si110–S283": 2.18, "Si110–H284": 1.74, "Si111–H284": 1.82, "Si139–S283": 2.14, "Si142–S283": 2.17, "Si147–S283": 2.53}}]}}, "run_times": ["r²SCAN relaxation in our DFT code, 19 runs (282 to 283 atoms): 48 to 201 s each on 16 vCPUs (AMD EPYC).", "search of the defect's forms with the learned potential PET-MAD, 6 runs (282 to 283 atoms): 232 to 916 s each on 16 vCPUs (AMD EPYC, Intel Xeon).", "r²SCAN single point with a search for lower states in our DFT code, 4 runs (282 to 283 atoms): 88 to 113 s each on 16 vCPUs (AMD EPYC).", "r²SCAN rough single points on the proposed forms in our DFT code, 17 runs (282 to 283 atoms): 55 to 175 s each on 16 vCPUs (AMD EPYC, AMD EPYC 9755, Intel Xeon 6975P-C, Intel Xeon Platinum 8488C).", "r²SCAN relaxation in our DFT code, 41 runs (282 to 283 atoms): 10 to 23 s each on one H100.", "relaxations with a learned potential, and not DFT, 22 runs (282 to 283 atoms): 7 to 21 s each on one shared H100.", "r²SCAN single point with a search for lower states in our DFT code, 8 runs (282 to 283 atoms): 11 to 17 s each on one H100.", "HSE06 relaxation in our DFT code, 6 runs (282 to 283 atoms): 197 to 437 s each on 16 vCPUs (AMD EPYC).", "HSE06 single point with a search for lower states in our DFT code, 4 runs (282 to 283 atoms): 28 to 41 s each on one H200.", "HSE06 relaxation in our DFT code, 11 runs (282 to 283 atoms): 14 to 30 s each on one H100.", "HSE06 single point with a search for lower states in our DFT code, 8 runs (282 to 283 atoms): 31 to 39 s each on one H100.", "HISS single point with a search for lower states in our DFT code, 8 runs (282 to 283 atoms): 46 to 62 s each on one H100.", "HISS single point with a search for lower states in our DFT code (282 atoms): 53 s on one H200.", "TASK single point with a search for lower states in our DFT code, 8 runs (282 to 283 atoms): 11 to 21 s each on one H100.", "TASK single point with a search for lower states in our DFT code (282 atoms): 84 s on 16 vCPUs (AMD EPYC).", "r²SCAN displacements of hydrogen in our DFT code (283 atoms): 539 s on 16 vCPUs (Intel Xeon Platinum 8488C)."]}